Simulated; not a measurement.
{"material": "amorphous SiO₂/largely crystalline HfO₂ with an oxide layer of 75% Lu and 25% La", "family": "dipole layers between amorphous silica and largely crystalline hafnia", "design": {"dopant": "La", "codopant": "Lu", "share": 75}, "added_cations_1e14_per_cm2": {"La": 1.81, "Lu": 5.44}, "method": "Learned potentials made this structure. NEP89 quenched the two films, and PET-MAD relaxed them, and then, with every mass set to 25 u, melted the middle of the stack at 5000 K, held it at 3200 K for 4.5 ps, cooled it to 1400 K in 9 ps and then to 100 K, and relaxed it. r²SCAN at 500 eV (PAW, Γ point, dipole correction) then relaxed it for up to 12 steps, towards 0.12 eV/Å. Atoms tagged 0 stayed where the potentials put them, and those tagged 2 moved as one body. The undoped stacks' and crystalline oxides' values were calculated beforehand in the DFT code, with the same PAW files. A threshold shift is the vacuum step of a blank, which is the same stack with a layer of HfO₂, less this stack's.", "check_against_measurements": "This method missed its check: for six elements, differences between mean shifts were 0.32 V off, where 0.25 was allowed and predicting no change gives 0.44. That supports a large change's direction, and not its size. The other quantities are unchecked. No measured shift was compared for Lu.", "limits": "There is no silicon channel, gate metal or fixed charge, and the layer was put at the interface by hand. The potentials have no explicit long-range electrostatics. PET-MAD's energies favour large dipoles more than r²SCAN's do, so it probably exaggerates differences between layers. The slab's free faces can set its gap. The melt's height is fixed by an assumed volume for each oxide, which the added thickness mostly repeats.", "note": "This is one small glass. Its step scatters from glass to glass by 0.6 to 1.2 V, depending on the layer, so only the mean of many is a prediction. A state's shares are as the DFT code divides it among the atoms, and another division would give other shares.", "zero_of_the_shifts": "The blank only adds HfO₂ to HfO₂, which should shift nothing, yet its vacuum step lies 0.26 ± 0.05 V from that of the stack with no layer, for an unknown cause. So the zero of these shifts is unsure by about that much, and those from the blank were mostly more negative than the measured ones.", "threshold_shift_of_all_cells_V": {"mean": -0.294, "standard_error": 0.073, "cells": 128, "mean_from_the_stack_with_no_layer": -0.029}, "r2SCAN": {"vacuum_step_hafnia_less_silica_eV": -1.655, "slab_gap_eV": 4.044, "highest_filled_state_shares": {"O": 0.88, "Si": 0.02, "Hf": 0.01, "Lu": 0.09, "La": 0.0}, "lowest_empty_state_shares": {"O": 0.49, "Si": 0.01, "Hf": 0.33, "Lu": 0.03, "La": 0.14}, "threshold_shift_V": 0.162, "largest_force_left_eV_per_angstrom": 0.264, "dopants": {"La": {"effective_coordination_number": 5.34, "oxygen_bond_angstrom": 2.401, "share_of_its_oxygens_on_Si": 0.08, "share_of_its_oxygens_on_Hf": 0.92}, "Lu": {"effective_coordination_number": 5.56, "oxygen_bond_angstrom": 2.217, "share_of_its_oxygens_on_Si": 0.52, "share_of_its_oxygens_on_Hf": 0.52}}, "Si_O_Si_bridges": 42, "oxygens_on_one_Si": 12, "O_O_bonds": 0}, "HSE06_on_that_structure": {"vacuum_step_hafnia_less_silica_eV": -1.785, "slab_gap_eV": 5.189}, "structure_from_the_learned_potentials": {"cell_angstrom": [10.5, 10.5, 29.0], "elements": "O Si Si O O Si Si O O Si O O Si O O O O O Si O O O O O O O O O Si O O Si O O O Si Si O O O Si O O O Si O O Si O O Si Si Si O Si O O O O Si O O Si Si Si O Si Si O O O O Hf Hf O Hf Hf O O O Hf Hf O O O O O O O O O O Hf O O O Hf Hf Hf O O O O O O Hf O Hf O O O O O O O O O Hf Hf Hf O O O Hf O O O Hf O O Hf Hf Hf O O Hf O O Hf O O Hf O Hf O Lu O O Lu O Lu O Lu Lu O O O Lu O O La La O O", "tags": "10001011111010010011000010101010111011110000100001011100011010100010011012111211221212221212222112122111222112121122222121111112121121222211112211111111111111111111", "positions_angstrom": [[0.375, 10.385, 10.046], [2.773, 7.508, 6.048], [5.548, 6.995, 6.852], [3.584, 1.217, 7.793], [1.889, 1.877, 10.095], [3.217, 6.475, 8.558], [9.873, 5.43, 10.63], [3.798, 4.896, 15.753], [3.603, 10.421, 10.204], [3.391, 9.71, 11.669], [7.4, 2.534, 9.318], [2.497, 7.604, 7.647], [3.381, 0.718, 14.362], [8.548, 8.969, 5.89], [0.393, 4.509, 6.626], [0.446, 1.376, 12.502], [6.854, 7.806, 7.364], [10.115, 5.268, 8.989], [3.376, 1.374, 9.455], [2.103, 8.676, 11.681], [9.142, 8.653, 8.46], [6.147, 5.694, 6.09], [2.276, 0.732, 5.66], [8.913, 0.657, 7.427], [8.355, 6.102, 11.114], [10.33, 0.14, 5.282], [9.325, 1.517, 10.689], [8.212, 4.478, 7.334], [0.515, 1.274, 10.881], [4.796, 1.503, 5.51], [5.918, 6.449, 12.075], [2.027, 4.667, 6.58], [2.862, 6.679, 10.13], [8.921, 9.395, 11.659], [4.615, 2.393, 9.851], [0.05, 9.358, 8.88], [5.918, 3.269, 9.384], [3.203, 0.392, 12.746], [7.291, 0.914, 12.187], [4.469, 7.141, 14.256], [6.69, 4.342, 6.791], [7.545, 0.778, 5.166], [4.416, 7.71, 5.896], [2.776, 3.269, 6.17], [8.244, 0.222, 11.085], [5.593, 3.934, 7.933], [2.401, 5.958, 5.612], [9.656, 5.201, 7.442], [9.346, 6.672, 6.831], [7.332, 4.27, 12.714], [8.824, 0.057, 5.895], [3.238, 6.212, 14.976], [1.562, 7.494, 10.702], [0.799, 8.047, 9.433], [1.202, 10.078, 5.988], [2.55, 5.073, 8.068], [4.798, 6.534, 8.212], [0.367, 6.567, 11.379], [4.584, 10.183, 14.811], [6.364, 1.635, 5.923], [6.172, 4.529, 10.361], [6.475, 1.238, 7.506], [6.917, 5.275, 11.576], [3.366, 1.736, 6.277], [7.773, 1.135, 8.489], [0.888, 9.844, 7.578], [5.424, 7.682, 12.982], [8.456, 7.984, 7.156], [6.737, 3.186, 5.678], [6.786, 8.376, 13.545], [7.592, 10.49, 9.614], [1.851, 8.677, 5.394], [4.733, 3.188, 19.701], [4.779, 2.127, 23.408], [4.998, 4.402, 18.051], [8.18, 3.216, 19.764], [1.304, 8.432, 19.759], [3.028, 0.978, 23.832], [3.1, 4.635, 20.107], [10.055, 9.778, 20.168], [3.026, 10.044, 22.304], [6.531, 10.042, 22.303], [5.163, 7.088, 17.867], [4.779, 3.38, 21.826], [6.726, 7.167, 19.808], [6.531, 8.67, 23.773], [10.029, 8.669, 23.784], [8.29, 8.632, 21.821], [6.516, 1.661, 16.064], [3.026, 6.231, 23.833], [8.755, 1.45, 19.187], [4.779, 0.655, 22.017], [10.026, 4.789, 22.309], [8.278, 5.907, 22.013], [6.53, 0.978, 23.831], [3.043, 9.839, 20.226], [8.505, 8.236, 19.658], [4.778, 7.377, 23.405], [4.942, 3.189, 16.122], [1.27, 8.631, 21.821], [8.281, 3.382, 21.824], [9.566, 1.339, 16.581], [6.512, 9.663, 20.08], [4.336, 1.938, 17.811], [1.278, 0.658, 22.016], [3.025, 4.79, 22.311], [4.777, 5.904, 22.018], [1.385, 3.547, 19.603], [6.365, 2.085, 19.765], [6.53, 3.419, 23.779], [6.585, 4.232, 15.754], [8.281, 0.658, 22.012], [4.007, 2.192, 14.663], [3.008, 7.372, 19.466], [1.277, 3.38, 21.829], [3.024, 8.67, 23.772], [6.528, 6.229, 23.831], [8.281, 2.125, 23.406], [6.528, 4.791, 22.308], [6.678, 5.704, 18.326], [4.78, 8.63, 21.821], [6.561, 4.605, 20.133], [1.384, 9.721, 18.168], [8.187, 3.034, 15.959], [10.211, 7.251, 19.564], [8.039, 4.008, 17.921], [10.02, 4.145, 20.151], [8.28, 7.377, 23.404], [1.972, 0.47, 15.119], [10.024, 3.417, 23.782], [10.164, 0.467, 18.258], [2.923, 0.648, 18.666], [1.275, 7.378, 23.405], [3.068, 2.083, 20.055], [10.025, 6.226, 23.833], [10.029, 10.039, 22.306], [10.028, 0.974, 23.834], [1.276, 5.906, 22.017], [8.363, 8.328, 16.168], [2.859, 7.184, 16.283], [8.161, 6.881, 17.604], [4.912, 8.341, 19.656], [3.028, 3.42, 23.784], [1.278, 2.124, 23.411], [1.896, 5.926, 14.202], [8.783, 7.782, 12.895], [9.733, 3.911, 15.112], [9.241, 7.046, 14.874], [4.539, 8.61, 16.243], [8.981, 9.66, 14.672], [3.29, 5.786, 18.014], [8.766, 9.396, 17.908], [10.416, 0.796, 14.59], [8.752, 2.796, 12.445], [1.155, 1.819, 18.524], [10.049, 4.047, 11.347], [6.615, 9.178, 16.17], [6.91, 0.195, 14.306], [4.476, 9.701, 18.11], [8.446, 1.811, 14.296], [0.31, 5.59, 15.878], [6.608, 0.499, 18.115], [1.448, 4.698, 17.954], [4.652, 8.765, 12.069]]}, "structure_after_r2SCAN": {"cell_angstrom": [10.5, 10.5, 29.0], "elements": "O Si Si O O Si Si O O Si O O Si O O O O O Si O O O O O O O O O Si O O Si O O O Si Si O O O Si O O O Si O O Si O O Si Si Si O Si O O O O Si O O Si Si Si O Si Si O O O O Hf Hf O Hf Hf O O O Hf Hf O O O O O O O O O O Hf O O O Hf Hf Hf O O O O O O Hf O Hf O O O O O O O O O Hf Hf Hf O O O Hf O O O Hf O O Hf Hf Hf O O Hf O O Hf O O Hf O Hf O Lu O O Lu O Lu O Lu Lu O O O Lu O O La La O O", "tags": "10001011111010010011000010101010111011110000100001011100011010100010011012111211221212221212222112122111222112121122222121111112121121222211112211111111111111111111", "positions_angstrom": [[0.29, 10.492, 9.948], [2.773, 7.508, 6.048], [5.548, 6.995, 6.852], [3.584, 1.217, 7.793], [1.999, 1.861, 9.99], [3.217, 6.475, 8.558], [10.074, 5.463, 10.611], [4.616, 4.737, 15.586], [3.741, 10.392, 10.153], [3.688, 9.668, 11.615], [7.502, 2.558, 9.25], [2.497, 7.604, 7.647], [3.982, 0.56, 14.34], [8.548, 8.969, 5.89], [0.393, 4.509, 6.626], [0.996, 1.257, 12.409], [6.854, 7.806, 7.364], [10.115, 5.268, 8.989], [3.485, 1.356, 9.433], [2.296, 8.74, 11.7], [9.142, 8.653, 8.46], [6.147, 5.694, 6.09], [2.276, 0.732, 5.66], [8.913, 0.657, 7.427], [8.554, 6.021, 11.071], [10.33, 0.14, 5.282], [9.506, 1.678, 10.98], [8.212, 4.478, 7.334], [0.685, 1.275, 10.842], [4.796, 1.503, 5.51], [6.12, 6.304, 11.983], [2.027, 4.667, 6.58], [2.902, 6.692, 10.132], [9.121, 9.586, 11.791], [4.734, 2.348, 9.84], [0.05, 9.358, 8.88], [6.003, 3.25, 9.36], [3.708, 0.305, 12.738], [7.254, 0.883, 12.219], [4.876, 7.054, 14.123], [6.69, 4.342, 6.791], [7.545, 0.778, 5.166], [4.416, 7.71, 5.896], [2.776, 3.269, 6.17], [8.38, 0.391, 11.198], [5.593, 3.934, 7.933], [2.401, 5.958, 5.612], [9.656, 5.201, 7.442], [9.346, 6.672, 6.831], [7.649, 4.162, 12.642], [8.824, 0.057, 5.895], [3.821, 5.994, 14.918], [1.69, 7.591, 10.727], [0.864, 8.124, 9.49], [1.202, 10.078, 5.988], [2.55, 5.073, 8.068], [4.798, 6.534, 8.212], [0.465, 6.7, 11.413], [5.173, 9.992, 14.753], [6.364, 1.635, 5.923], [6.319, 4.476, 10.341], [6.475, 1.238, 7.506], [7.147, 5.161, 11.528], [3.366, 1.736, 6.277], [7.773, 1.135, 8.489], [0.888, 9.844, 7.578], [5.757, 7.608, 12.815], [8.456, 7.984, 7.156], [6.737, 3.186, 5.678], [7.147, 8.258, 13.333], [7.795, 10.584, 9.699], [1.851, 8.677, 5.394], [5.634, 2.853, 19.477], [5.743, 1.786, 23.159], [5.842, 4.113, 17.873], [9.135, 2.904, 19.526], [2.249, 8.133, 19.512], [3.992, 0.638, 23.583], [4.014, 4.307, 19.873], [11.005, 9.456, 19.908], [3.99, 9.703, 22.055], [7.495, 9.702, 22.054], [6.058, 6.768, 17.612], [5.742, 3.039, 21.577], [7.658, 6.834, 19.524], [7.494, 8.329, 23.524], [10.993, 8.328, 23.535], [9.253, 8.291, 21.572], [7.237, 1.45, 15.877], [3.99, 5.89, 23.584], [9.694, 1.122, 18.995], [5.742, 0.314, 21.768], [10.99, 4.448, 22.06], [9.242, 5.567, 21.764], [7.493, 0.637, 23.582], [3.936, 9.537, 19.996], [9.445, 7.894, 19.413], [5.742, 7.036, 23.156], [5.719, 2.996, 15.994], [2.234, 8.29, 21.572], [9.245, 3.041, 21.575], [10.323, 1.088, 16.392], [7.468, 9.328, 19.843], [5.191, 1.672, 17.621], [2.241, 0.318, 21.766], [3.989, 4.45, 22.062], [5.741, 5.564, 21.769], [2.297, 3.22, 19.367], [7.301, 1.798, 19.494], [7.494, 3.078, 23.53], [7.422, 4.045, 15.795], [9.244, 0.317, 21.763], [4.642, 2.011, 14.632], [3.964, 7.066, 19.304], [2.241, 3.039, 21.58], [3.988, 8.33, 23.523], [7.492, 5.889, 23.582], [9.244, 1.784, 23.157], [7.492, 4.451, 22.059], [7.591, 5.35, 18.02], [5.743, 8.289, 21.572], [7.53, 4.293, 19.856], [2.303, 9.415, 17.921], [8.946, 2.666, 15.835], [11.165, 6.938, 19.298], [9.107, 3.717, 17.686], [10.963, 3.841, 19.932], [9.244, 7.036, 23.155], [2.584, 0.301, 15.11], [10.988, 3.076, 23.533], [11.068, 0.151, 18.012], [3.814, 0.346, 18.452], [2.239, 7.038, 23.156], [3.981, 1.745, 19.865], [10.989, 5.885, 23.584], [10.992, 9.698, 22.057], [10.992, 0.633, 23.584], [2.24, 5.565, 21.768], [9.09, 8.044, 15.978], [3.52, 6.929, 16.262], [9.128, 6.544, 17.385], [5.869, 7.997, 19.421], [3.992, 3.079, 23.535], [2.241, 1.784, 23.162], [2.431, 5.63, 14.255], [9.236, 7.771, 12.77], [10.239, 3.686, 14.709], [9.748, 6.704, 14.635], [5.277, 8.313, 16.083], [9.703, 9.287, 14.466], [4.136, 5.485, 17.851], [9.634, 9.096, 17.674], [11.049, 0.458, 14.35], [9.419, 3.086, 12.726], [2.044, 1.501, 18.31], [10.551, 4.154, 11.328], [7.354, 8.894, 15.996], [7.428, -0.018, 14.116], [5.38, 9.411, 17.938], [9.097, 1.462, 14.11], [0.805, 5.305, 15.828], [7.507, 0.177, 17.908], [2.309, 4.363, 17.725], [4.898, 8.618, 11.892]]}, "run_times": ["melt and quench of 2 cells with the learned potential PET-MAD, 64 runs (164 atoms): 2,063 to 4,478 s each on 4 vCPUs (AMD EPYC, Intel Xeon).", "r²SCAN relaxation, 128 runs (164 atoms): 134 to 1,118 s each on 16 vCPUs (AMD EPYC, Intel Xeon).", "HSE06 single point, 4 runs (164 atoms): 460 to 933 s each on 16 vCPUs (AMD EPYC, Intel Xeon)."]}